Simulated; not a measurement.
{"formula": "CeIr2", "space_group": "Fd-3m", "property": "relaxed structure and ground state", "method": {"name": "optB86b-vdW", "program": "VASP 6.6.1", "in_general": "The crystal is relaxed with density functional theory in VASP, a plane-wave PAW code, using optB86b-vdW, a nonlocal van der Waals functional, with spin. DFT starts from a learned potential's guess (PET-MAD or PET-OMat) where that lies near the starting structure, and from the starting structure too where the guess goes far. A few collinear magnetic orders are tried wherever a moment survives, and the relaxation keeps the starting symmetry unless such an order lowers it. All this is at 0 K, for perfectly ordered crystals, without zero-point energy, spin–orbit coupling or a Hubbard U. VASP gives the energies, forces and stresses, and our own optimiser moves the atoms and the cell, with the stress corrected for the finite cutoff."}, "notes": ["Ce's 4f electrons are in the valence. Functionals often place such levels poorly, and we haven't tested optB86b-vdW on them.", "This is the lowest state found from six collinear starts."], "structure": {"origin_choice": 2, "cell": {"a": 7.581}, "sites": [["Ce", "8a", 0.125, 0.125, 0.125], ["Ir", "16d", 0.5, 0.5, 0.5]], "relaxed_in": "optB86b-vdW", "starting_structure": "a calculated one from the Materials Project", "before_relaxation": {"space_group": "Fd-3m", "origin_choice": 2, "cell": {"a": 7.595}, "sites": [["Ce", "8a", 0.125, 0.125, 0.125], ["Ir", "16d", 0.5, 0.5, 0.5]]}}, "values": {"volume_Å3_per_atom": 18.15, "density_g_per_cm3": 16.0, "formation_energy_eV_per_atom": -0.765, "band_gap_eV": 0.0, "magnetic_order": "none"}, "notes_on_the_results": {"notes": ["Relaxed CeIr₂: space group Fd-3m, 6 atoms in the primitive cell, 18.15 Å³ per atom, 16.00 g/cm³", "Neighbours: Ce has 12 Ir at 3.14 Å and 4 Ce at 3.28 Å. Ir has 6 Ir at 2.68 Å and 6 Ce at 3.14 Å [icosahedron].", "Formation energy: −0.765 eV per atom, from fcc Ce (space group Fm-3m) and fcc Ir (space group Fm-3m).", "Magnetism: no moments.", "Band gap (optB86b-vdW): none, so it is a metal. The density of states at the Fermi level, averaged over about 0.1 eV, is 1.80 per eV per atom."]}, "run_times": {"this_calculation": ["VASP, optB86b-vdW single point, 10 runs: from 55 s (6 atoms, 6×6×6 k-mesh, light settings) to 12 min (12 atoms, 108 k-points, spin-polarised, light settings) on 16 vCPUs, summing to 48 min.", "The learned potential PET-OMat, finite-difference Hessian to precondition DFT's relaxation (6 atoms): 14 s on 4 vCPUs (AMD EPYC).", "VASP, optB86b-vdW relaxation (6 atoms, 6×6×6 k-mesh, 3 steps): 2.2 min on 16 vCPUs (AMD EPYC).", "VASP, optB86b-vdW single point with band energies (6 atoms, 432 k-points, bands at 45 k-points): 98 s on 16 vCPUs (AMD EPYC).", "Together these used 14 vCPU-hours."]}}